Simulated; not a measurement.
{"formula": "KFe3(SO4)2(OH)6", "space_group": "R-3m", "property": "magnetic ordering temperature, exchange couplings and magnons", "method": {"name": "r²SCAN+U (U = 2.5 eV on Fe) fit to collinear orders' energies, with a classical Monte Carlo", "program": "The DFT code and UppASD 6.0.2", "known_error": "On oxides and fluorides with a U it was mostly too low, and came within a quarter of the measured ordering temperature for 7 of 9 in our first test but only 1 of 11 in a second, where it gave 0.1 to 2 times the measured one, and it was far too high for a ferromagnetic iodide."}, "notes": ["These values belong to the calculated collinear order, which may well not be the real one, and another order would have others.", "The couplings are from the energies of collinear orders, with the relaxed crystal held. 14 runs were made, in cells of up to 52 atoms. The k-meshes have 24 to 50 points. The order's distortion, which is averaged out of the structure, is left out of these runs too. It lowers the calculated order, so the model can understate that order's stability and its ordering temperature.", "The model leaves out anisotropy, which can hold a collinear order against a small gain.", "The Curie–Weiss temperature is much rougher than an ordering temperature, and can have the wrong sign where couplings compete.", "A coupling's neighbours are the number of such pairs that an atom of its first site has, on average.", "With the same couplings, quantum spins S would have mean-field and Curie–Weiss temperatures (S + 1)/S times as large as these classical ones.", "With a U the couplings and magnons may still be too strong. Classical spins order too low, which can hide that in the temperature.", "The remaining notes are on the crystal's structure and ground state.", "In our tests on oxides, the gap in r²SCAN with a U missed measured ones by 0.5 eV on average, and was about as often too wide as too narrow.", "r²SCAN+U can choose the wrong magnetic order, or give one to a crystal that really has none."], "caution": "Some of these results are doubtful; see the notes after them.", "values": {"curie_temperature_K": null, "mean_field_temperature_K": null, "curie_weiss_temperature_K": -445, "model_keeps_the_order": false, "magnon_bandwidth_meV": null, "mean_spins_with_what_they_induce_μB": {"Fe": 5.0}, "chief_couplings": [{"pair": "Fe–Fe", "distance_Å": 3.67, "neighbours": 4, "spins": "67% opposed", "J_meV": -27.7}, {"pair": "Fe–Fe", "distance_Å": 6.35, "neighbours": 4, "spins": "67% opposed", "J_meV": -0.6}, {"pair": "Fe–Fe", "distance_Å": 7.12, "neighbours": 4, "spins": "parallel", "J_meV": -0.08}, {"pair": "Fe–Fe", "distance_Å": 7.33, "neighbours": 4, "spins": "parallel", "J_meV": -0.42}]}, "measured": ["The measured magnetic order is antiferromagnetic, k = (0, 0, 3/2), by neutron diffraction, on a powder, at low temperature (quoted by Wills, arXiv:cond-mat/0110624, 2001).", "The measured Néel temperature is 65 K (quoted by Klein et al., arXiv:2007.12024, 2020).", "The measured Weiss temperature is −828 K (quoted by Klein et al., arXiv:2007.12024, 2020).", "A real order can be non-collinear, or repeat over a longer distance than any of the few arrangements that are calculated.", "A measured Weiss temperature is the intercept of a fit, and depends on the range that is fitted and on the crystal field as well as on the exchange.", "Measured: Curie-Weiss temperature -828 K.", "Measured: Curie-Weiss temperature -828 K (jarosite, DC magnetic susceptibility)."], "structure": {"cell": {"a": 7.335, "c": 17.155}, "sites": [["K", "3a", 0, 0, 0], ["Fe", "9d", 0.5, 0, 0.5], ["H", "18h", 0.1366, 0.8634, 0.5552], ["S", "6c", 0, 0, 0.3092], ["O", "6c", 0, 0, 0.3947], ["O", "18h", 0.1103, 0.8897, 0.7199], ["O", "18h", 0.1273, 0.8727, 0.1356]], "relaxed_in": "r²SCAN+U (U = 2.5 eV on Fe)", "starting_structure": "a calculated one from the Materials Project"}, "ground_state": {"method": "r²SCAN+U", "program": "dft", "energy_above_hull_meV_per_atom": 0, "magnetic_order": "ferrimagnetic", "kind_of_order_is_decided_in_this_method": false}, "notes_on_the_results": {"notes": ["They are fitted to E = −Σ J e·e over pairs of unit vectors, so a positive J favours parallel spins. There are 7 couplings, out to 7.3 Å, which take in those of longer bonds. Of the couplings, 3 are too small to tell from none, and taken as none. The fit misses the energies by 0.07 meV per spin, where those energies span 76 meV per spin.", "All of one atom's couplings add up to: Fe +35.7 meV. In such a sum each counts as positive where it favours this order. In the model, parallel spins lie 75 meV per spin above this order, with the structure held.", "Cooled in UppASD, the model ends in a spiral or canted state, 9.7 meV per spin below this order. That gain is 35.3% of the cooled state's energy. In that state the Fe–Fe pairs at 3.67 Å that are parallel in this order have a mean cosine of −0.50, and the Fe–Fe pairs at 3.67 Å that are opposed in this order have a mean cosine of −0.50.", "In a classical Monte Carlo (UppASD) the cooled state orders at 13 K, against 213 K in mean field. Since that state isn't the collinear order that was calculated, neither of its temperatures is given as a value. In one direction its order has next to no stiffness, since its layers or chains are hardly coupled or since couplings cancel, and a lone layer or chain of such spins never quite orders. So the Monte Carlo's figure is only an estimate: the temperature at which the order spreads across the finite sample that was simulated, or across one of its layers. Whether and where the real crystal orders would depend on its anisotropy and on quantum fluctuations, which are left out. In a ferrimagnet the Curie–Weiss temperature describes only the susceptibility far above the transition, and says little about the transition itself.", "The remaining notes are on the crystal's structure and ground state.", "Learned potentials relaxed some other structures of this formula and put them higher, and DFT didn't calculate them, so one may still be lower.", "The magnetic order is undecided, since the lowest states are too close to rank with confidence.", "The gap depends on the order: in r²SCAN+U and on the same k-points, another state, with opposed spins and no net moment, has a gap that is 0.34 eV wider.", "A non-collinear magnetic order, of which none was calculated, is likely to be lower.", "In its magnetic order, a distortion shifts atoms by up to 0.01 Å, which is averaged out in the structure that is given."]}, "run_times": {"this_property": ["r²SCAN+U single point, 13 runs (spin-polarised): from 10 s (52 atoms, 25 k-points) to 26 s (52 atoms, 24 k-points) on 16 vCPUs (AMD EPYC), summing to 3.5 min.", "r²SCAN+U single point (26 atoms, 50 k-points, spin-polarised): 22 s on 4 vCPUs (AMD EPYC).", "UppASD, classical Heisenberg Monte Carlo temperature scan with the model's ground state (3 spins and 24 couplings per cell, supercells of some thousands of spins): 41 s on 16 vCPUs (Intel Xeon).", "Together these used 69 vCPU-minutes."]}}